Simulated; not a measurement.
{"formula": "Ca5(AsO4)3F", "space_group": "P-1", "property": "Seebeck coefficient against doping and temperature", "of": {"carriers": "electrons"}, "method": {"name": "Boltzmann equation at a constant relaxation time, on r²SCAN's bands with spin–orbit coupling", "program": "The DFT code and BoltzTraP2 26.3.1", "known_error": "In our only tests with gaps over 1 eV in r²SCAN, on three oxides and TiCoSb, whose gaps reach 2.2 eV, it fell short of all 14 measured coefficients, typically by a third. Our checks add no k-points between the lines that a note describes, so a value can occasionally be off by several times what they show, above all where many bands cross near an edge, as in a supercell."}, "notes": ["Each mass is that of one parabolic band with as many electrons and the same conductivity or Seebeck coefficient.", "The values without an axis are for grains of all orientations side by side. In so low a symmetry the axes are the conductivity's principal ones, which are found anew at each doping and temperature.", "While one sign of carrier conducts, the coefficient depends on how the relaxation time changes with energy, and not on its length. The second set of values has scattering in proportion to the density of states, which in doped crystals missed measurements by more, nearly always falling short, and sometimes had the wrong sign.", "The highest power factor is sought among the dopings of 10¹⁷ to 10²¹ per cm³ that give the coefficient the carriers' own sign, and leave the Fermi level within 0.5 eV of the gap.", "Doping only moves the Fermi level in the static crystal's bands, which is crude at 10²¹ per cm³. Phonon drag and polarons are left out, and whether the crystal can be so doped or so heated isn't calculated.", "The remaining notes are on the crystal's structure and ground state.", "The gap in r²SCAN is typically 20 to 30% too narrow, by our tests."], "caution": "Some of these results are doubtful; see the notes after them.", "structure": {"cell": {"a": 6.98, "b": 9.558, "c": 9.653, "alpha": 60.55, "beta": 88.09, "gamma": 89}, "sites": [["Ca", "2i", 0.0022, 0.311, 0.3455], ["Ca", "2i", 0.2328, 0.749, 0.2477], ["Ca", "2i", 0.2442, 0.0077, 0.7556], ["Ca", "2i", 0.2665, 0.228, 1.006], ["Ca", "2i", 0.4958, 0.3563, 0.3006], ["As", "2i", 0.2258, 0.6283, 0.9735], ["As", "2i", 0.2631, 0.3891, 0.6303], ["As", "2i", 0.2632, 0.9737, 0.3959], ["O", "2i", 0.0509, 0.7679, 0.8981], ["O", "2i", 0.0515, 0.903, 0.3746], ["O", "2i", 0.0981, 0.2774, 0.7727], ["O", "2i", 0.2188, 0.5186, 0.879], ["O", "2i", 0.2161, 0.5191, 0.1737], ["O", "2i", 0.2116, 0.5877, 0.5324], ["O", "2i", 0.2575, 0.1745, 0.3125], ["O", "2i", 0.2789, 0.3125, 0.5065], ["O", "2i", 0.2956, 0.8757, 0.595], ["O", "2i", 0.4271, 0.9248, 0.2954], ["O", "2i", 0.4364, 0.7278, 0.9141], ["O", "2i", 0.4625, 0.3695, 0.7343], ["F", "2i", 0.2556, 0.9821, 0.0063]], "relaxed_in": "r²SCAN", "starting_structure": "a measured one from the Crystallography Open Database"}, "values": {"net_doping_per_cm3": [1e+18, 1e+19, 1e+20, 1e+21], "seebeck_coefficient_microvolt_per_K": {"300 K": [-404, -213, -69, null], "600 K": [-494, -299, -125, null], "900 K": [-548, -351, -167, null]}, "seebeck_coefficient_with_scattering_by_density_of_states_microvolt_per_K": {"300 K": [-358, -171, -43, null], "600 K": [-446, -251, -86, null], "900 K": [-496, -300, -120, null]}, "seebeck_coefficient_by_axis_microvolt_per_K": {"best conducting": {"300 K": [-404, -213, -69, null], "600 K": [-495, -299, -125, null], "900 K": [-548, -352, -168, null]}, "second": {"300 K": [-404, -213, -69, null], "600 K": [-494, -299, -125, null], "900 K": [-547, -350, -166, null]}, "third": {"300 K": [-404, -213, -69, null], "600 K": [-494, -299, -125, null], "900 K": [-548, -352, -168, null]}}, "conductivity_over_relaxation_time_1e18_per_ohm_m_s": {"300 K": [0.055, 0.55, 5.2, null], "600 K": [0.053, 0.53, 5.1, null], "900 K": [0.051, 0.51, 4.9, null]}, "conductivity_over_relaxation_time_by_axis_1e18_per_ohm_m_s": {"best conducting": {"300 K": [0.058, 0.58, 5.5, null], "600 K": [0.056, 0.56, 5.4, null], "900 K": [0.054, 0.54, 5.2, null]}, "second": {"300 K": [0.056, 0.56, 5.3, null], "600 K": [0.054, 0.54, 5.1, null], "900 K": [0.052, 0.51, 4.9, null]}, "third": {"300 K": [0.051, 0.51, 4.8, null], "600 K": [0.049, 0.49, 4.7, null], "900 K": [0.047, 0.47, 4.5, null]}}, "fermi_level_above_the_conduction_band_bottom_eV": {"300 K": [-0.06, 0.01, 0.15, null], "600 K": [-0.17, -0.04, 0.13, null], "900 K": [-0.3, -0.12, 0.1, null]}, "conductivity_mass_in_electron_masses": {"300 K": [0.51, 0.51, 0.54, null], "600 K": [0.53, 0.53, 0.56, null], "900 K": [0.55, 0.56, 0.58, null]}, "seebeck_mass_in_electron_masses": {"300 K": [0.5, 0.5, 0.51, null], "600 K": [0.5, 0.5, 0.51, null], "900 K": [0.51, 0.51, 0.51, null]}, "highest_power_factor_over_relaxation_time_1e10_W_per_m_K2_s": {"300 K": 2.9, "600 K": 7.9, "900 K": 14}, "doping_at_that_power_factor_per_cm3": {"300 K": 3e+19, "600 K": 9e+19, "900 K": 1e+20}, "seebeck_coefficient_at_that_power_factor_microvolt_per_K": {"300 K": -130, "600 K": -135, "900 K": -141}, "gap_of_these_bands_eV": 5.06}, "ground_state": {"method": "r²SCAN", "program": "dft", "energy_above_hull_meV_per_atom": 0, "magnetic_order": "none"}, "notes_on_the_results": {"notes": ["The bands have a gap of 5.06 eV, against a gap of 5.06 eV without spin–orbit coupling.", "Within 0.3 eV of their bottom, the conduction bands have minima at Γ (one valley).", "The sums count the calculated bands' states within 1.2 eV of the band edges, with BoltzTraP2's limit on the Fermi function's argument (fd._FD_XMAX) set to 60. For the second set, our script finds the mean squared velocity at each energy in bins of 0.005 meV, on up to eight randomly shifted k-meshes.", "BoltzTraP2 interpolated the bands from 996 k-points that symmetry leaves distinct, and misses further points near the edges by about 2 meV. The crystal's lattice planes lie up to 8.4 Å apart, so each k-point near a band edge was put on a line of 16 across the zone, at right angles to those planes. As a check, the sums were repeated with lines of half as many, and with a Fourier series that is smoother from one line to the next, each time with other random shifts. That changes the given tables of Seebeck coefficients and conductivities by 1% or less, with a coefficient's size taken as at least 86 μV/K and at most 500.", "A null Seebeck coefficient at one doping is where the Fermi level would lie over 0.5 eV beyond the gap, which wasn't calculated."]}, "run_times": {"this_property": ["r²SCAN+SOC single point with band energies, 3 runs (42 atoms, 24 k-points): from 52 s (bands at 20 k-points) to 6.8 min (bands at 111 k-points) on 16 vCPUs, summing to 9.4 min.", "r²SCAN+SOC single point with band energies, 8 runs (42 atoms, 24 k-points): from 4.1 min to 16 min (both of those: bands at 109 k-points) on 16 vCPUs (Intel Xeon), summing to 72 min.", "BoltzTraP2, band interpolation and Boltzmann transport, 3 runs (42 atoms, 32 bands): from 40 s to 45 s (both of those: 996 irreducible k-points) on 4 vCPUs, summing to 2.1 min.", "BoltzTraP2, band interpolation and search for valleys (42 atoms, 32 bands, 133 irreducible k-points): 2 s on 4 vCPUs (Intel Xeon).", "Together these used 22 vCPU-hours."]}}